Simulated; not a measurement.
{"formula": "Ta2Ni3Pt2", "space_group": "C2/m", "property": "plasma frequency and Fermi velocity", "method": {"name": "r²SCAN", "program": "The DFT code and BoltzTraP2 26.3.1", "known_error": "In our tests on 28 metals, its plasma frequencies missed the measured ones by 13% in the median and were mostly too high, most of all in the magnets Fe and FeSn, at 1.7 and 2.6 times the measured."}, "notes": ["BoltzTraP2 interpolated the bands from 578 irreducible k-points. The sums over the Fermi surface are at 300 K, without spin–orbit coupling. The plasma frequency is Drude's, unscreened. All electrons are taken to have one mean free path λ, which isn't calculated. Correlations that make electrons heavier are left out."], "structure": {"cell": {"a": 8.689, "b": 3.639, "c": 6.151, "beta": 96.31}, "sites": [["Ta", "4i", 0.42, 0, 0.2613], ["Ni", "2a", 0, 0, 0], ["Ni", "4i", 0.2889, 0, 0.8782], ["Pt", "4i", 0.1377, 0, 0.4091]], "relaxed_in": "r²SCAN", "starting_structure": "a calculated one from the Alexandria database"}, "values": {"plasma_frequency_eV": 3.49, "rms_fermi_velocity_1e5_m_per_s": 3.77, "resistivity_times_mean_free_path_1e-16_ohm_m2": 16.9, "lowest_plasma_frequency_eV": 2.68, "highest_plasma_frequency_eV": 3.92, "resistivity_times_mean_free_path_along_best_axis_1e-16_ohm_m2": 12.0, "resistivity_times_mean_free_path_along_worst_axis_1e-16_ohm_m2": 30.1}, "ground_state": {"method": "r²SCAN", "program": "dft", "energy_above_hull_meV_per_atom": 23, "magnetic_order": "none"}, "notes_on_the_results": {"notes": ["The plasma frequency is 3.92 eV along b, 3.74 at 15° from the normal to the ab plane and 2.68 at 15° from a, with a root mean square of 3.49. On their own k-mesh, these sums have 0.45 states per eV and atom at the Fermi level.", "The resistivity times λ is 12.0 × 10⁻¹⁶ Ω m² along b, 16.5 at 25° from the normal to the ab plane and 30.1 at 8° from [10−1], with a harmonic mean of 16.9."]}, "run_times": {"this_property": ["r²SCAN single point with band energies, 3 runs (7 atoms, 540 k-points): from 10 s (bands at 218 k-points) to 11 s (bands at 320 k-points) on 16 vCPUs (AMD EPYC), summing to 32 s.", "BoltzTraP2, band interpolation and Boltzmann transport, 2 runs (7 atoms, 4 bands): 4 s (218 irreducible k-points) and 4 s (578 irreducible k-points) on 4 vCPUs (AMD EPYC).", "Together these used 9.1 vCPU-minutes."]}}